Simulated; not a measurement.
{"formula": "Mn2V3W(PO4)6", "space_group": "P1", "property": "band gap", "method": {"name": "HSE06, without phonons or spin–orbit coupling", "program": "dft", "known_error": "In our tests on 44 magnetic insulators of 3d metals, HSE06 missed the measured gap, mostly an edge of absorption, by 0.7 eV on average, and was usually too wide."}, "notes": ["Whether the gap is direct is judged in the zone of the magnetic cell, which is twice as large as the crystal's primitive cell and folds its bands.", "Spin–orbit coupling, which is left out, may change this gap.", "An atomic sphere holds only a third to three quarters of a 4d or 5d ion's spin.", "The remaining notes are on the crystal's structure and ground state.", "The gap in r²SCAN+U may be too narrow, but a U on Mo or W can also open a gap in a crystal that is really a metal.", "The magnetic orders were compared without spin–orbit coupling, which is strong on W, and can change which is lowest.", "r²SCAN+U can choose the wrong magnetic order, or give one to a crystal that really has none.", "With a U, an order of the d orbitals can distort a crystal far more than it really does."], "caution": "Some of these results are doubtful; see the notes after them.", "structure": {"cell": {"a": 8.551, "b": 8.565, "c": 8.614, "alpha": 119.69, "beta": 90.29, "gamma": 119.63}, "sites": [["Mn", "1a", 0, 0, 0], ["Mn", "1a", 0.4986, 0.0046, 0.503], ["V", "1a", 0.1396, 0.7211, 0.8629], ["V", "1a", 0.3545, 0.2896, 0.6451], ["V", "1a", 0.642, 0.7252, 0.3624], ["W", "1a", 0.8543, 0.2948, 0.1479], ["P", "1a", 0.0418, 0.806, 0.2577], ["P", "1a", 0.2522, 0.5112, 0.4676], ["P", "1a", 0.4516, 0.2164, 0.9606], ["P", "1a", 0.5348, 0.7952, 0.0448], ["P", "1a", 0.7451, 0.5087, 0.549], ["P", "1a", 0.9567, 0.2187, 0.7524], ["O", "1a", 0.0528, 0.8333, 0.0945], ["O", "1a", 0.0846, 0.3377, 0.2691], ["O", "1a", 0.1154, 0.1946, 0.6999], ["O", "1a", 0.1874, 0.6243, 0.62], ["O", "1a", 0.2351, 0.9691, 0.415], ["O", "1a", 0.2605, 0.0358, 0.944], ["O", "1a", 0.3018, 0.3752, 0.4906], ["O", "1a", 0.3822, 0.8273, 0.0127], ["O", "1a", 0.411, 0.6831, 0.4443], ["O", "1a", 0.4436, 0.1837, 0.7678], ["O", "1a", 0.499, 0.4342, 0.1182], ["O", "1a", 0.5077, 0.5888, 0.8853], ["O", "1a", 0.5588, 0.831, 0.2398], ["O", "1a", 0.5855, 0.3236, 0.5568], ["O", "1a", 0.6128, 0.1884, 0.0009], ["O", "1a", 0.6847, 0.6244, 0.5064], ["O", "1a", 0.7348, 0.9875, 0.0703], ["O", "1a", 0.762, 0.0413, 0.5952], ["O", "1a", 0.8129, 0.3915, 0.3885], ["O", "1a", 0.8858, 0.8247, 0.324], ["O", "1a", 0.9096, 0.6823, 0.739], ["O", "1a", 0.9352, 0.1859, 0.9193], ["O", "1a", 0.9955, 0.4387, 0.8221], ["O", "1a", 0.9976, 0.5761, 0.1882]], "relaxed_in": "r²SCAN+U (U = 1.7 eV on Mn, 1 eV on V and 3 eV on W)", "starting_structure": "a calculated one from the Materials Project"}, "values": {"band_gap_eV": 2.15, "gap_type": "direct", "least_direct_gap_eV": 2.15, "band_gap_with_spin_orbit_eV": null, "sizes_of_the_largest_moments_within_atomic_spheres_μB": {"Mn": 4.33, "V": 1.53, "W": 0.43}}, "ground_state": {"method": "r²SCAN+U", "program": "dft", "energy_above_hull_meV_per_atom": 18, "band_gap_eV": 1.32, "band_gap_with_spin_orbit_eV": 1.26, "magnetic_order": "antiferromagnetic"}, "notes_on_the_results": {"notes": ["HSE06 can hold up moments and open a false gap in a compound of a 4d or 5d metal that is really a metal, as many ruthenates and molybdates are.", "HSE06 with spin–orbit coupling isn't set up here for magnets. The change that the coupling makes in r²SCAN+U would leave a gap of 2.09 eV, but what it does to this partly filled shell there needn't hold in HSE06.", "The remaining notes are on the crystal's structure and ground state.", "The crystal's relaxation began in space group R3 with 36 atoms in the primitive cell, and didn't keep that symmetry."]}, "run_times": {"this_property": ["HSE06 single point with band energies (72 atoms, 4 k-points, bands at 4 k-points, spin-polarised): 2.7 min on 32 vCPUs (AMD EPYC)."]}}